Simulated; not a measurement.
{"property": "migration barrier, by several methods", "host": "HfZrO4", "host_structure": "ordered ferroelectric", "defect": "interstitial Al", "charge": 3, "unpaired_electrons": 0, "definition": "The highest point of the lowest path that was found on which the guest can travel without end in at least one direction, counted from the defect's lowest form (a form is a relaxed local minimum), at a fixed charge and spin. As for diffusion in equilibrium, the path needn't pass through that form, though a guest that starts there has to get out of it first. The guest may take a host atom's site while that atom stays beside it (within 3.3 Å for the lowest form, unless the path has a lower one, and about 4.7 Å on the way, or 0.3 Å more in the larger cell). It leaves out the energy to form the defect, and any trapping at others. That path is r²SCAN's, for travel along [1 0 0]. A rough first look in r²SCAN tried the charges +3 and +1. This one was taken as the lowest of those over part of the gap. It needn't be the stable one at a given Fermi level.", "in_every_method": "The structures are r²SCAN's, in fixed supercells on the host's r²SCAN lattice, and the other methods' values are at those. A method shares the doubts of those that it builds on. There is no zero-point, thermal or spin–orbit term, and the two functionals have no added dispersion term. The values are for supercells with no spin polarisation, and a state with opposite moments on two parts of the defect can be lower. A charged cell has a uniform background, and no correction, which would nearly cancel in a barrier.", "check_against_measurements": "The only measured barriers of interstitials in oxides were of H, Li and He in TiO₂, SnO₂ and In₂O₃. The methods agreed far better with each other than with those. The search can miss a lower form or path, which no later method would mend, and a measured barrier can include trapping or be along a harder direction.", "methods": [{"method": "r²SCAN", "program": "dft", "how": "Plane-wave PAW DFT, on the host's r²SCAN lattice, with the supercell fixed and all atoms free. Forms were relaxed from many starts and joined by climbing-image elastic bands, in r²SCAN at 420 eV, in 96 sites with one mean-value k-point. The search then went on from its low forms and hops in 240 sites with the Γ point. In all it took 133 relaxations and 88 bands in r²SCAN. r²SCAN's barrier is from single points on the deciding structures, at 520 eV with one mean-value k-point. Those runs were made earlier, and aren't among the times below.", "known_error": "It missed 5 measured barriers in oxides by 0.42 eV on average (at worst 1.16 too low).", "barrier_eV": 2.22}, {"method": "HSE06", "program": "dft", "how": "r²SCAN's value, plus the change from r²SCAN to HSE06 in self-consistent single points, in 96 sites at 520 eV with one mean-value k-point.", "known_error": "It missed 5 measured barriers in oxides by 0.44 eV on average (at worst 1.17 too low).", "barrier_eV": 2.35}, {"method": "RPA+ on r²SCAN's orbitals", "program": "dft", "how": "r²SCAN's value, plus the change from r²SCAN to exact exchange with random-phase correlation and a local short-range correction, evaluated once on r²SCAN's orbitals. That is for the whole cell of 96 sites at 500 eV, without the cores' correlation, at the one k-point (½, ½, 0).", "known_error": "It missed 5 measured barriers in oxides by 0.47 eV on average (at worst 1.16 too low). Another k-point moved its change by up to 0.24 eV in a test with a small gap, and by 0.03 or less in four others.", "barrier_eV": 2.19, "each_run_with_its_scf": ["38.1 minutes on 32 vCPUs, with 32 GiB", "44.2 minutes on 32 vCPUs, with 32 GiB"]}, {"method": "RPA+ on HSE06's orbitals", "program": "dft", "how": "HSE06's value, plus the change from HSE06 to exact exchange with random-phase correlation and a local short-range correction, evaluated once on HSE06's orbitals. That is for the whole cell of 96 sites at 500 eV, without the cores' correlation, at the one k-point (½, ½, 0).", "known_error": "It missed 5 measured barriers in oxides by 0.47 eV on average (at worst 1.16 too low). Other k-points moved its change by up to 0.05 eV in five hops in Si and Ge.", "barrier_eV": 2.22, "each_run_with_its_scf": ["54.2 minutes on 60 vCPUs, with 47 GiB", "57.2 minutes on 60 vCPUs, with 47 GiB"]}, {"method": "CCSD(T) embedded in RPA+", "program": "dft", "how": "The value in RPA+ on HSE06's orbitals, plus the change when coupled cluster with singles, doubles and perturbative triples replaces it for a region around the defect, in the same cell and at the same k-point. It keeps about 8 to 11 virtual natural orbitals for each occupied one, with an MP2 correction for more. The rest of the crystal stays in RPA+.", "known_error": "It missed 5 measured barriers in oxides by 0.46 eV on average (at worst 1.13 too low). A larger region or more virtual orbitals moved it by up to 0.03 eV in five simple closed-shell hops.", "why_null": "It wasn't run, since a region of whole shells, with all the nearest neighbours of the atoms that change, would have over about 48 occupied orbitals, the limit that was set for these machines' memory.", "barrier_eV": null}], "structures": {"about": "r²SCAN's places in the smaller cell, in Å, of the atoms near the change, at the minimum and then at the saddle, where like atoms are paired by nearness. The saddle needn't lie beside the minimum, so the arrows needn't show a single hop, and an atom's periodic image may be nearer to the guest than the place that is shown.", "unit_cell_ang": [[5.079, 0.0, 0.0], [0.0, 5.051, 0.0], [-0.016, 0.0, 5.266]], "supercell_ang": [[0.032, 0.0, -10.531], [0.016, -10.103, -5.266], [-10.141, 0.0, -5.266]], "atoms": ["Al 0.00 0.00 0.00 → 1.55 0.31 1.10", "O 0.85 -1.07 -1.30 → 1.12 -1.59 -1.87", "O 1.65 0.87 2.85 → 2.13 0.81 2.62", "O 0.96 -1.14 1.13 → 0.86 -1.26 0.95", "O 1.37 1.32 0.03 → 1.96 1.48 -0.11", "O -0.93 0.86 -1.30 → -0.86 0.74 -1.34", "O -1.39 -1.19 0.39 → -1.57 -1.25 0.61", "O -0.79 1.25 1.25 → -0.13 1.22 1.25", "Hf -0.19 -2.74 -0.50 → -0.23 -2.59 -0.49", "Zr 2.70 -0.01 -0.79 → 2.61 -0.19 -1.28", "O 3.61 -1.29 0.55 → 3.31 -0.92 0.61", "Hf -0.12 -0.20 -3.10 → -0.22 -0.26 -3.12", "Zr 2.52 -2.73 -3.45 → 2.36 -2.64 -3.49", "O 1.73 0.82 -2.58 → 1.63 0.81 -2.73", "O -1.44 -1.58 -2.14 → -1.46 -1.64 -2.03", "Hf -0.12 -0.19 2.66 → -0.61 -0.46 2.34", "O 3.57 -1.52 -2.09 → 3.72 -1.60 -2.19", "O 1.14 -1.38 -4.17 → 1.06 -1.24 -4.48", "Zr 2.32 2.47 1.85 → 2.47 2.74 1.87", "O 1.61 -3.51 0.06 → 1.62 -3.50 0.02", "Hf -0.21 2.68 -0.53 → -0.13 2.44 -0.54", "O 1.46 -4.14 -2.47 → 1.65 -4.34 -2.64", "Zr -2.83 -0.26 -0.88 → -2.77 -0.24 -0.87", "O 1.12 -1.47 3.75 → 0.93 -1.48 3.43", "O 3.91 1.28 1.01 → 4.34 1.62 1.31", "Zr 2.33 -2.56 1.87 → 2.31 -2.63 1.86"]}, "run_times": ["r²SCAN single point, in the DFT code, 2 runs (97 atoms): 14 to 15 s each on 16 vCPUs (AMD EPYC).", "HSE06 single point, in the DFT code, 2 runs (97 atoms): 59 to 67 s each on 16 vCPUs (AMD EPYC).", "RPA+ single point on r²SCAN's orbitals, in the DFT code, 2 runs (97 atoms): 2,287 to 2,654 s each on 32 vCPUs (AMD EPYC).", "RPA+ single point on HSE06's orbitals, in the DFT code, with no result, 2 runs (97 atoms): 882 to 961 s each on 32 vCPUs (AMD EPYC).", "RPA+ single point on HSE06's orbitals, in the DFT code, 2 runs (97 atoms): 3,254 to 3,436 s each on 60 vCPUs (Intel Xeon)."]}